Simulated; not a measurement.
{"material": "amorphous Ge₄₀Te₄₅Se₁₅", "nominal_atomic_percent": {"Ge": 40.0, "Se": 15.0, "Te": 45.0}, "how_its_cells_were_made": "A learned potential (a NEP) cooled 6 melts of about 100 atoms (starting temperature 1200 K) at 0.7 to 2.1 K/ps, under 0.3 GPa, and another, PET-MAD, annealed them. VASP, in r²SCAN+rVV10 without spin, then relaxed each glass's atoms and volume at 0 K. The melts were cooled under a load, which was chosen to bring six trial glasses near their measured densities. So fast a quench leaves more disorder than a real glass has, and the composition may really crystallise or unmix.", "cell": "Number 6 of 6. One cell's values scatter about the glass's.", "atoms_in_the_cell": {"Ge": 40, "Se": 15, "Te": 45}, "structure": {"method": "A learned potential's quench, last relaxed in r²SCAN+rVV10 by our DFT code.", "cubic_cell_side_angstrom": 14.516, "positions_angstrom": {"Ge": [[6.27, 6.21, 1.79], [4.0, 6.19, 3.91], [13.55, 0.62, 11.61], [0.14, 10.07, 7.5], [6.07, 11.16, 11.17], [1.81, 7.53, 14.23], [6.87, 12.15, 6.96], [1.0, 14.32, 7.4], [12.98, 0.08, 8.23], [6.43, 11.5, 3.15], [9.71, 13.22, 5.13], [8.53, 10.9, 11.01], [9.44, 5.43, 4.56], [14.24, 7.19, 9.69], [4.88, 2.33, 3.72], [8.82, 1.61, 2.59], [8.79, 8.08, 2.05], [13.77, 11.57, 12.69], [3.22, 11.18, 14.25], [3.2, 4.08, 6.27], [12.9, 14.09, 4.61], [4.33, 4.11, 11.6], [6.6, 6.91, 11.75], [5.99, 2.82, 0.33], [13.8, 3.23, 14.14], [2.0, 10.08, 4.01], [0.12, 2.61, 5.34], [7.72, 3.67, 10.05], [0.56, 14.21, 0.59], [3.48, 14.0, 11.19], [13.75, 6.45, 1.72], [3.24, 10.98, 6.08], [5.98, 14.09, 1.67], [0.03, 6.54, 6.16], [13.01, 9.15, 12.66], [10.59, 8.26, 7.96], [6.76, 1.23, 9.67], [10.92, 3.45, 11.12], [10.21, 13.82, 8.66], [8.92, 5.13, 8.33]], "Se": [[4.16, 1.42, 1.47], [8.43, 6.36, 0.49], [4.52, 5.99, 6.36], [8.72, 4.27, 12.12], [2.76, 3.9, 3.89], [7.06, 0.42, 3.8], [5.7, 5.19, 9.91], [7.68, 7.09, 4.0], [13.3, 12.96, 10.71], [0.95, 4.29, 7.16], [13.2, 12.81, 0.13], [13.64, 2.02, 9.72], [6.65, 3.87, 2.6], [11.7, 12.48, 6.2], [8.33, 4.15, 6.23]], "Te": [[10.86, 3.54, 3.23], [1.34, 0.94, 12.89], [7.98, 7.59, 8.58], [12.22, 1.76, 6.23], [2.36, 12.64, 1.75], [5.35, 12.88, 9.36], [10.72, 14.04, 2.86], [11.27, 7.22, 5.36], [8.47, 10.94, 4.86], [4.03, 8.77, 0.49], [13.49, 4.65, 3.9], [4.85, 8.96, 10.77], [4.49, 13.14, 5.29], [14.32, 9.03, 0.52], [12.47, 5.56, 12.02], [5.32, 9.58, 7.02], [9.81, 12.41, 12.66], [11.66, 1.63, 13.16], [1.91, 11.91, 8.27], [10.64, 9.7, 13.78], [14.23, 1.7, 1.98], [1.73, 7.99, 7.91], [5.21, 1.63, 11.97], [5.23, 9.23, 4.18], [1.56, 7.41, 4.04], [11.82, 5.11, 0.18], [14.02, 10.4, 5.01], [11.24, 8.54, 2.82], [9.44, 8.48, 11.47], [2.51, 1.37, 9.08], [1.96, 7.23, 11.56], [1.75, 4.46, 11.2], [7.99, 0.82, 0.16], [4.88, 5.62, 13.64], [4.61, 2.16, 7.46], [8.43, 0.28, 6.87], [1.82, 11.1, 12.08], [5.36, 12.5, 13.37], [11.51, 5.62, 8.24], [2.08, 0.27, 5.05], [7.48, 10.1, 1.07], [13.01, 9.62, 9.51], [1.48, 5.19, 0.75], [9.16, 11.26, 8.51], [9.01, 0.28, 10.91]]}}, "density": {"method": "The volume that VASP's r²SCAN+rVV10 gave after the learned potential's quench.", "known_error": "It was about 4% under the measured density in 32 chalcogenide glasses and films.", "g_per_cm3": 5.34}, "thermal_conductivity": {"method": "Calculated by the harmonic theory of Allen and Feldman, in r²SCAN+rVV10 without spin, by our plane-wave PAW DFT code. That relaxed the cell's atoms again at its volume, to 0.003 eV/Å, and found its force constants by perturbation theory, at 300 eV and Γ. They were interpolated to 4×4×4 wavevectors, with the long-ranged forces of the Born charges. A mode's diffusivity sums its couplings to the others by the heat flux, and we gave that sum's delta function a Gaussian's standard deviation of 0.33 meV, which is four spacings of the lower half of the modes. The modes have Bose–Einstein statistics, and the structure is frozen at every temperature. Anharmonicity, the long free paths of sound waves, any electrons' heat and a film's interfaces are left out.", "known_error": "It usually reads low, and it failed its check on changes. For about 35 chalcogenide glasses and films at room temperature, it gave a median of about 0.75 of the measured value, and 0.6 to 1.15 for eight in ten. Most bulk selenides read about 0.7, as did Ge₂Sb₂Te₅, the best-measured film, while one laboratory's films and two Te-rich glasses mostly read high. It followed the changes among bulk Ge–Ga–Se glasses, but among like tellurides it did worse than assuming none. Other temperatures are unchecked, and many such glasses soften or crystallise below 600 K.", "at_300_k_w_per_m_k": 0.159, "along_x_y_and_z_at_300_k_w_per_m_k": [0.163, 0.17, 0.144], "by_temperature_w_per_m_k": {"100 K": 0.147, "150 K": 0.154, "200 K": 0.157, "250 K": 0.158, "300 K": 0.159, "400 K": 0.16, "500 K": 0.16, "600 K": 0.16}}, "dielectric_response": {"method": "Perturbation theory in r²SCAN+rVV10 by our DFT code, on one shifted k-point, with the ions' part from the harmonic modes at Γ. One soft mode can dominate that part in a cell.", "known_error": "These weren't checked against measurements, and defect levels in a quenched cell's gap can inflate them. In 99 chalcogenide cells the electronic constant was a median 6% above that of a method in VASP, and the static one 9%. In this cell, the program warned that the k-points may be too few for this response.", "electronic_dielectric_constant": 17.9, "static_dielectric_constant": 36.4, "mean_born_charges_e": {"Ge": 2.46, "Se": -2.19, "Te": -1.46}}, "notes_on_the_results": {"remarks": ["1 of the 6 melts showed Bragg peaks at first, and ended amorphous only when cooled again, faster."]}, "run_times": ["r²SCAN+rVV10 relaxation, perturbation theory with a field and Allen–Feldman sums in our DFT code (100 atoms): 1,187 s on 16 vCPUs (AMD EPYC)."]}